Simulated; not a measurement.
{"material": "amorphous Hf₅₈Al₃₀Zr₁₂ oxide", "family": "amorphous high-κ oxides", "design": {"base": "Hf", "second": "Al", "second_percent": 30, "third": "Zr", "third_percent": 12, "fourth": null, "fourth_percent": 0, "nitrogen": 0}, "nominal_atomic_percent": {"Al": 10.53, "Hf": 20.35, "O": 64.91, "Zr": 4.21}, "method": "One cell of this glass, which learned potentials quenched from the melt and DFT then relaxed. One cell's values scatter about the glass's. Springs kept the hot anions from pairing. So fast a quench leaves more disorder than a real glass has, and the composition may really crystallise or unmix. VASP then calculated the cells in r²SCAN+rVV10 at one k-point, without spin. A cell counts as relaxed if no force is over 0.15 eV/Å. A learned potential proposes how the ions follow a strain or a field, and directions in which it slides are pinned. That can leave one cell's modulus a fifth too high. The moduli are Voigt's averages, an upper bound. Neighbours are counted within 1.32 times the cation's usual distance to its three nearest anions, and their means are over the cations. The mean bond length averages each kind of bond's median. The formation energy is from the elements' crystals and molecules, whose runs had their own cutoff and k-meshes, with no correction. The electrons' responses are plain r²SCAN's. The spectrum is of independent electrons on a finer mesh, with the empty bands raised by HSE06's shift. Tauc's line is fitted where α is 30,000 to 200,000 per cm, and no gap is given where it ends well below the cells' lowest transitions. The index is at 633 nm, from ε∞ in a finite field, with that spectrum's dispersion.", "check_against_measurements": {"summary": "Against measurements on dense films and bulk glasses of oxides and oxynitrides, this method's mean error, and its root-mean-square error in a change, were: density 1% low and 5% (45 cases); Young's modulus 18% low and 21% (29 cases); index 1% high and 3% (34 cases); dielectric constant κ 3% low and 37% (76 cases); Tauc gap 13% low and 23% (31 cases, and 1 with no value). Over amorphous materials of all sorts, they were 1% high and 2% for 50 bond lengths, and 1% high and 13% for 53 coordination numbers. No formation energy or thermal conductivity was compared.", "properties": {"density": {"bar": "met", "least_change_taken_as_resolved": "12%"}, "Young's modulus": {"bar": "missed, with an error in a change of 21% (23% among films), against a bar of 11% and 64% for predicting no change", "least_change_taken_as_resolved": "26%"}, "refractive index": {"bar": "missed, with an error in a change of 4.1% among films, against a bar of 3.5% and 19% for predicting no change", "least_change_taken_as_resolved": "7%"}, "dielectric constant κ": {"bar": "missed, with an error in a change of 37% (45% among films), against a bar of 15% and 90% for predicting no change", "least_change_taken_as_resolved": "57%"}, "Tauc gap": {"bar": "missed, with an error in a change of 23%, against a bar of 9% and 39% for predicting no change", "least_change_taken_as_resolved": "26%"}, "mean bond length": {"bar": "missed, with an error in a change of 2.7% among films, against a bar of 2% and 22% for predicting no change", "least_change_taken_as_resolved": "4%"}, "mean coordination number": {"bar": "missed, with an error in a change of 13% (15% among films), against a bar of 10% and 69% for predicting no change", "least_change_taken_as_resolved": "17%"}}}, "atoms_in_the_cell": {"Al": 10, "Hf": 20, "O": 63, "Zr": 4}, "density_g_per_cm3": 7.564, "youngs_modulus_gpa": 128.501, "mean_coordination": 5.971, "mean_bond_length_angstrom": 2.048, "formation_energy_ev_per_atom": -3.573, "static_dielectric_constant": 17.667, "refractive_index": 2.01, "tauc_gap_ev": 5.3, "bulk_modulus_gpa": 116.835, "shear_modulus_gpa": 48.797, "electronic_dielectric_constant": 3.931, "hse06_gap_between_levels_at_gamma_ev": 5.115, "failures": [], "structure_from_the_learned_potential": {"cubic_cell_side_angstrom": 10.488, "positions_angstrom": {"Al": [[2.692, 5.181, 5.353], [1.408, 1.057, 9.565], [2.56, 7.309, 7.02], [3.932, 9.877, 0.595], [10.095, 6.146, 5.94], [6.52, 10.29, 5.047], [10.174, 8.507, 7.711], [9.226, 5.837, 9.033], [8.919, 7.964, 0.749], [1.019, 9.426, 1.369]], "Hf": [[0.468, 4.083, 0.69], [1.604, 4.163, 8.064], [4.585, 5.201, 9.383], [0.528, 6.843, 2.727], [2.068, 7.164, 9.981], [9.173, 0.858, 1.288], [7.925, 3.638, 6.486], [3.04, 4.723, 2.518], [5.689, 7.374, 6.494], [6.435, 9.754, 1.858], [6.061, 2.368, 3.2], [6.229, 7.615, 9.799], [7.808, 7.404, 4.018], [3.949, 2.519, 0.394], [3.832, 7.833, 3.755], [8.82, 3.991, 3.224], [1.908, 2.236, 5.438], [7.556, 3.562, 10.185], [5.947, 5.63, 2.007], [0.884, 9.729, 4.464]], "O": [[7.119, 3.63, 1.749], [8.116, 1.636, 10.139], [4.215, 7.05, 10.183], [1.321, 8.024, 8.27], [9.17, 9.809, 8.393], [8.237, 4.517, 8.324], [1.053, 0.456, 7.994], [2.478, 8.952, 0.384], [8.222, 9.574, 0.749], [2.382, 8.521, 5.525], [3.866, 6.47, 5.873], [3.124, 0.815, 10.16], [3.339, 3.471, 9.008], [9.76, 2.722, 1.81], [0.167, 1.165, 5.004], [4.909, 4.077, 3.236], [5.512, 1.157, 4.627], [9.114, 4.779, 0.2], [7.559, 7.033, 5.919], [6.552, 8.657, 8.064], [10.377, 10.139, 2.651], [3.877, 8.446, 7.607], [5.025, 1.38, 1.596], [3.111, 1.483, 6.892], [5.976, 3.718, 6.519], [6.63, 7.641, 1.453], [7.583, 5.541, 3.236], [5.557, 9.6, 10.404], [5.381, 0.71, 7.576], [10.343, 9.356, 6.148], [2.294, 3.107, 1.431], [10.095, 7.237, 4.553], [5.14, 9.166, 5.414], [0.262, 7.909, 0.664], [5.772, 6.228, 8.151], [2.331, 3.745, 4.206], [0.562, 2.919, 6.84], [9.612, 6.818, 7.509], [1.775, 8.549, 2.879], [6.418, 5.518, 10.472], [3.089, 3.882, 6.544], [9.104, 7.374, 2.363], [8.31, 1.968, 7.46], [7.721, 10.381, 6.279], [0.468, 0.304, 0.332], [5.653, 3.098, 9.401], [2.875, 5.941, 8.422], [7.224, 9.316, 3.728], [8.351, 7.225, 9.773], [7.713, 2.859, 4.442], [0.543, 5.427, 9.331], [4.431, 9.324, 2.327], [5.718, 7.09, 4.115], [9.275, 4.697, 5.32], [2.55, 0.389, 4.702], [7.457, 0.985, 2.395], [1.763, 5.778, 1.101], [0.117, 4.872, 2.725], [4.12, 6.495, 2.289], [2.298, 6.21, 3.865], [1.321, 5.789, 6.395], [0.913, 2.803, 9.607], [4.35, 4.488, 0.837]], "Zr": [[7.257, 0.049, 8.245], [4.693, 2.615, 7.492], [9.93, 0.823, 6.904], [3.648, 10.058, 6.461]]}}, "structure_relaxed_by_dft": {"cubic_cell_side_angstrom": 10.46, "positions_angstrom": {"Al": [[2.687, 5.16, 5.331], [1.413, 1.044, 9.513], [2.543, 7.276, 7.004], [3.932, 9.858, 0.586], [10.072, 6.161, 5.916], [6.507, 10.271, 5.072], [10.128, 8.487, 7.724], [9.207, 5.82, 9.015], [8.885, 7.94, 0.754], [1.026, 9.402, 1.362]], "Hf": [[0.476, 4.064, 0.676], [1.595, 4.138, 8.028], [4.576, 5.183, 9.35], [0.539, 6.824, 2.702], [2.074, 7.147, 9.951], [9.154, 0.846, 1.276], [7.909, 3.65, 6.456], [3.033, 4.699, 2.505], [5.682, 7.355, 6.483], [6.42, 9.746, 1.862], [6.047, 2.366, 3.204], [6.217, 7.597, 9.763], [7.778, 7.392, 3.996], [3.961, 2.507, 0.379], [3.809, 7.815, 3.745], [8.801, 3.984, 3.201], [1.894, 2.206, 5.409], [7.531, 3.565, 10.156], [5.928, 5.623, 2.009], [0.844, 9.657, 4.464]], "O": [[7.098, 3.619, 1.749], [8.054, 1.617, 10.103], [4.207, 7.03, 10.16], [1.306, 7.995, 8.254], [9.136, 9.796, 8.409], [8.216, 4.505, 8.313], [1.055, 0.429, 7.945], [2.482, 8.933, 0.383], [8.189, 9.549, 0.743], [2.361, 8.475, 5.515], [3.866, 6.447, 5.85], [3.127, 0.812, 10.109], [3.329, 3.449, 8.979], [9.733, 2.712, 1.78], [0.152, 1.132, 4.976], [4.89, 4.066, 3.244], [5.495, 1.168, 4.646], [9.088, 4.781, 0.217], [7.552, 7.003, 5.901], [6.53, 8.645, 8.04], [10.338, 10.091, 2.633], [3.853, 8.408, 7.604], [5.019, 1.359, 1.604], [3.091, 1.48, 6.876], [5.963, 3.758, 6.515], [6.628, 7.625, 1.452], [7.571, 5.527, 3.219], [5.557, 9.593, 10.361], [5.363, 0.701, 7.558], [10.285, 9.31, 6.155], [2.293, 3.088, 1.407], [10.12, 7.266, 4.537], [5.129, 9.137, 5.411], [0.264, 7.884, 0.664], [5.768, 6.218, 8.137], [2.311, 3.725, 4.185], [0.535, 2.904, 6.799], [9.584, 6.797, 7.494], [1.79, 8.526, 2.865], [6.405, 5.501, 10.443], [3.078, 3.86, 6.513], [9.081, 7.357, 2.363], [8.267, 1.986, 7.449], [7.719, 10.376, 6.287], [0.479, 0.304, 0.322], [5.637, 3.087, 9.381], [2.867, 5.911, 8.397], [7.188, 9.306, 3.736], [8.336, 7.209, 9.743], [7.69, 2.865, 4.438], [0.541, 5.4, 9.303], [4.421, 9.3, 2.314], [5.711, 7.07, 4.071], [9.261, 4.713, 5.289], [2.527, 0.358, 4.693], [7.452, 0.992, 2.402], [1.765, 5.76, 1.086], [0.124, 4.857, 2.705], [4.101, 6.481, 2.281], [2.289, 6.186, 3.853], [1.322, 5.774, 6.378], [0.907, 2.783, 9.559], [4.35, 4.468, 0.836]], "Zr": [[7.229, 0.083, 8.286], [4.683, 2.605, 7.455], [9.873, 0.815, 6.878], [3.614, 10.022, 6.452]]}}, "run_times": ["melt and quench on the learned potential PET-MAD-S 1.6 (with VASP's single points, to correct its pressure), 6 runs (97 to 102 atoms): 5,298 to 9,343 s each on 4 vCPUs (AMD EPYC).", "r²SCAN+rVV10 relaxation in VASP, 6 runs (97 to 102 atoms): 247 to 1,088 s each on 16 vCPUs (AMD EPYC, Intel Xeon).", "r²SCAN response to a field in VASP, 4 runs (97 to 102 atoms): 731 to 1,712 s each on 16 vCPUs (AMD EPYC, Intel Xeon).", "r²SCAN+rVV10 force constants in VASP, 4 runs (97 to 102 atoms): 454 to 725 s each on 16 vCPUs (AMD EPYC, Intel Xeon).", "r²SCAN+rVV10 elastic constants in VASP, 4 runs (97 to 102 atoms): 916 to 2,188 s each on 16 vCPUs (AMD EPYC, Intel Xeon).", "HSE06 levels in VASP, 4 runs (97 to 102 atoms): 140 to 167 s each on 16 vCPUs (AMD EPYC, Intel Xeon).", "r²SCAN optical spectrum in VASP, 4 runs (97 to 102 atoms): 523 to 1,137 s each on 16 vCPUs (AMD EPYC).", "r²SCAN+rVV10 elastic constants in VASP, with no result, 2 runs: 894 to 960 s each on 16 vCPUs (AMD EPYC, Intel Xeon)."]}